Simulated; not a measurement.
{"formula": "Ba3Fe10SnO20", "space_group": "C2/m", "property": "band gap", "method": {"name": "HSE06, without phonons or spin–orbit coupling, but for the values that name the coupling", "program": "dft", "known_error": "In our tests on 44 magnetic insulators of 3d metals, HSE06 missed the measured gap, mostly an edge of absorption, by 0.7 eV on average, and was usually too wide."}, "notes": ["Whether the gap is direct is judged in the zone of the magnetic cell, which is twice as large as the crystal's primitive cell and folds its bands.", "Excitations within a partly filled d shell can absorb light far below this gap.", "That is with the moments along c, and is only an estimate, since a magnet's band edges may be other states in the two methods.", "The remaining notes are on the crystal's structure and ground state.", "r²SCAN+U can choose the wrong magnetic order, or give one to a crystal that really has none."], "values": {"band_gap_eV": 3.79, "gap_type": "direct", "least_direct_gap_eV": 3.79, "band_gap_with_spin_orbit_eV": 3.79, "sizes_of_the_largest_moments_within_atomic_spheres_μB": {"Fe": 4.02}}, "structure": {"cell": {"a": 16.153, "b": 11.904, "c": 5.256, "beta": 107.84}, "sites": [["Ba", "2a", 0, 0, 0], ["Ba", "4i", 0.28, 0, 0.2674], ["Fe", "4h", 0, 0.3635, 0.5], ["Fe", "8j", 0.1386, 0.2834, 0.166], ["Fe", "8j", 0.1443, 0.1375, 0.6576], ["Sn", "2b", 0, 0.5, 0], ["O", "4i", 0.0988, 0, 0.5167], ["O", "4i", 0.4351, 0, 0.6055], ["O", "8j", 0.0741, 0.3782, 0.8863], ["O", "8j", 0.0833, 0.2548, 0.4279], ["O", "8j", 0.1416, 0.1426, 0.0104], ["O", "8j", 0.24, 0.3607, 0.3252]], "relaxed_in": "r²SCAN+U (U = 2.5 eV on Fe)", "starting_structure": "a calculated one from the Materials Project"}, "ground_state": {"method": "r²SCAN+U", "program": "dft", "energy_above_hull_meV_per_atom": 15, "band_gap_eV": 2.77, "band_gap_with_spin_orbit_eV": 2.77, "magnetic_order": "antiferromagnetic"}, "notes_on_the_results": {"notes": ["Spin–orbit coupling doesn't change the gap in r²SCAN+U on this structure, and so is taken not to change HSE06's."]}, "run_times": {"this_property": ["HSE06 single point with band energies (68 atoms, 6 k-points, bands at 1 k-point, spin-polarised): 1.8 min on 32 vCPUs (AMD EPYC)."]}}